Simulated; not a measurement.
{"property": "formation energy and charge levels of a defect in a 2D semiconductor or insulator", "host": "monolayer WS₂ (2H)", "formula": "WS2", "defect": "an adatom of Sn", "symbol": "Sn_ad", "series": ["Adatoms on monolayer WS₂, with what is put in changing", "Monolayers with Sn as an adatom, with the host changing"], "method": "Plane-wave PAW DFT in our DFT code, on a free-standing monolayer that repeats only in its plane, with no symmetry and no vibrations. r²SCAN+rVV10 made 92 rough relaxations in a cell of 48 sites at one k-point, from different sites, remade bonds, random moves and net spins, and from the lowest neutral shapes among 120 relaxations in the learned potential PET-MAD and in another. r²SCAN+rVV10 relaxed the lowest few at each charge in the main cell of 108 sites at Γ, and HSE06, which has no dispersion here, relaxed the lowest few of those, and each charge's shape at the next. r²SCAN+rVV10 also tried HSE06's lowest. rev-vdW-DF2 relaxed only r²SCAN+rVV10's lowest, or failing that HSE06's. Each of these three functionals has its own lattice, which is held. Forces were brought under 0.025 eV/Å. The charges from −2 to +2 were tried. The screened hybrid is a single point on HSE06's structure. It is r²SCAN with a share of exact exchange that follows the sheet's calculated screening, from 7% at short range to 100% at long range. Spin–orbit coupling is only in the values that name it, which are single points with any moment along the normal. Each listed charge's lowest state in the main cell was tested by our DFT code's search for lower electronic states. A charged cell is corrected to a lone defect by our own form of the dielectric-slab correction (after Komsa and others, Phys. Rev. X 4, 031044), with r²SCAN+rVV10's static polarisabilities and the far atoms' potentials.", "lab_check_and_known_error": "This kind missed its lab check for levels, sites and ionisation energies, and passed it for the type of doping. The levels were measured by tunnelling in Mo and W dichalcogenides on substrates, while these sheets are free, and are themselves uncertain by 0.1 to 0.35 eV. With spin–orbit shifts added, HSE06's one-electron levels missed 21 measured depths by 0.30 eV on average (14% of the gap, against a mark of 10%), mostly by being shallower, and ordered 87% of clearly different pairs rightly. Its charge transition levels missed 12 by 0.29 eV (15%), the screened hybrid's by 0.27 (14%), and both ordered only 55% rightly. HSE06 had the measured type of doping in 24 of 26 cases, and the site, shape or spin in 10 of 14, some of them measured on thicker crystals, and two hosts' ionisation energies missed by 3% on average. Before doubtful measurements were set aside those were 25 of 29, 10 of 15 and, for three hosts, 6%. No formation energy was checked against a measurement. In r²SCAN+rVV10, and mostly in Mo and W dichalcogenides, a cell about twice as large moved formation energies and levels by 0.02 eV on average (under 1% of the mean energy or gap), though a shallow carrier's can move by 0.2. In that functional VASP repeated 49 formation energies to 0.02 eV on average (0.7% of their mean size), and 99 levels to under 0.01 eV (0.3% of the gap). In 59 cases from across this kind, a search with three times the starts found an HSE06 state that was over 0.1 eV lower (4% of a typical gap) at 10 of 195 charges, by up to 0.85 eV, though at none in a Mo or W dichalcogenide.", "definitions": "A defect counts as named while its guests stay near their sites and no other atom leaves its own by most of a bond. Other defects of the same atoms, such as swaps, weren't searched in full. Charge transition levels are thermodynamic, between the lowest shapes and spins found at each charge, and include the weakly screened energy of charging a sheet in vacuum. Of the band gaps, only the screened hybrid's and G₀W₀'s have that energy too, so a level just beyond another method's edge (a negative depth) can be inside a free sheet's gap. The screened hybrid's depths can be a few tenths of an eV too large, as its gap is mostly wider than G₀W₀'s and lacks spin–orbit coupling. A substrate or a dielectric would narrow the gap, and make donors and acceptors shallower. A carrier spreads over the cell if its mean weight on the outer half of the atoms is over 60% of that on all. A charge that is only such a carrier isn't counted, and a method that doesn't hold a charge has no value for its levels. A defect that is positive at mid-gap acts as a donor, and one that is negative as an acceptor, while a neutral one may still be a deep trap. There two charges are given where a level lies within 0.1 eV, and a neutral defect's spread carrier counts as given up. The screening length is 2π times the in-plane polarisability. One-electron levels are Kohn–Sham eigenvalues above that method's valence band, aligned by the far atoms with no charge correction. They're among the ten bands on either side of the last filled one, less those that spread over the cell. Without spin or spin–orbit coupling each holds two electrons. HSE06's solid reservoirs have r²SCAN+rVV10's cells, which are scaled to its own minimum unless they hold layers, chains or molecules. In a limit that is rich in one of the host's elements, the monolayer sets the other's, and no further compound is considered. A method in which the monolayer is unstable against its elements has no such limits. Heights count from the bent sheet, and nearest atoms are in Å from the defect's middle, with z along the normal. Moments are Hirshfeld's. A small v is a vacancy.", "notes": ["At the charge -1, r²SCAN+rVV10 didn't hold a further electron at the defect.", "In r²SCAN+rVV10 the level to the charge -2 lies well inside the conduction band, and isn't listed.", "In the screened hybrid the charge +2 is stable over less than 0.15 eV, which is within the method's error."], "host_values": {"lattice_constants_Å": {"HSE06": [3.159], "r²SCAN+rVV10": [3.17], "rev-vdW-DF2": [3.173]}, "bonds_in_HSE06_Å": {"W–S": [2.4]}, "band_gap_eV": {"HSE06": 2.36, "screened hybrid": 2.93, "r²SCAN+rVV10": 1.97, "rev-vdW-DF2": 1.86, "r²SCAN+rVV10 with spin–orbit coupling": 1.71, "G₀W₀ from r²SCAN, on HSE06's structure": 2.7}, "valence_band_from_the_vacuum_eV": {"HSE06": -6.11, "screened hybrid": -6.43, "r²SCAN+rVV10": -5.95, "rev-vdW-DF2": -5.93, "r²SCAN+rVV10 with spin–orbit coupling": -5.72}, "static_screening_length_in_r²SCAN+rVV10_Å": 37.7, "formation_energy_eV_per_formula_unit": {"HSE06": -2.74, "r²SCAN+rVV10": -2.55, "rev-vdW-DF2": -2.49}}, "formation_energy_when_neutral_eV": {"from α-Sn": {"HSE06": 2.55, "r²SCAN+rVV10": 2.44, "rev-vdW-DF2": 2.25}}, "energy_released_as_the_free_neutral_atom_joins_the_sheet_eV": {"HSE06": 0.61, "r²SCAN+rVV10": 1.01, "rev-vdW-DF2": 1.04}, "charge_with_the_Fermi_level_at_mid_gap": {"HSE06": "+1 or 0", "screened hybrid": "0", "r²SCAN+rVV10": "0", "rev-vdW-DF2": "0"}, "charges_stable_within_the_gap": {"HSE06": [1, 0], "screened hybrid": [2, 1, 0]}, "charge_transition_levels": [{"transition": "(+2/+1)", "from_the_vacuum_eV": {"HSE06": -6.26, "screened hybrid": -6.31, "r²SCAN+rVV10": -6.28, "rev-vdW-DF2": -6.32, "r²SCAN+rVV10 with spin–orbit coupling": -6.29}, "above_the_valence_band_eV": {"HSE06": -0.15, "screened hybrid": 0.12, "r²SCAN+rVV10": -0.33, "rev-vdW-DF2": -0.39, "r²SCAN+rVV10 with spin–orbit coupling": -0.57}, "below_the_conduction_band_eV": {"HSE06": 2.51, "screened hybrid": 2.81, "r²SCAN+rVV10": 2.3, "rev-vdW-DF2": 2.25, "r²SCAN+rVV10 with spin–orbit coupling": 2.28}}, {"transition": "(+1/0)", "from_the_vacuum_eV": {"HSE06": -5.01, "screened hybrid": -5.1, "r²SCAN+rVV10": -5.1, "rev-vdW-DF2": -5.17, "r²SCAN+rVV10 with spin–orbit coupling": -5.1}, "above_the_valence_band_eV": {"HSE06": 1.1, "screened hybrid": 1.33, "r²SCAN+rVV10": 0.85, "rev-vdW-DF2": 0.76, "r²SCAN+rVV10 with spin–orbit coupling": 0.63}, "below_the_conduction_band_eV": {"HSE06": 1.26, "screened hybrid": 1.59, "r²SCAN+rVV10": 1.12, "rev-vdW-DF2": 1.1, "r²SCAN+rVV10 with spin–orbit coupling": 1.08}}], "agreement_of_the_methods": "HSE06, r²SCAN+rVV10 and rev-vdW-DF2 agree on the sign of the formation energy from the elements, and span 0.30 eV, or 12% of the largest. HSE06, screened hybrid, r²SCAN+rVV10 and rev-vdW-DF2 agree on its charge at mid-gap, though a level lies close to there. From the vacuum, the 4 functionals' (+2/+1) levels span 0.06 eV, or 3% of HSE06's gap. From the vacuum, the 4 functionals' (+1/0) levels span 0.16 eV, or 7% of HSE06's gap.", "states": [{"charge": 2, "method": "HSE06", "net_spin_μB": 0, "structure": "One Sn lies 1.85 Å beyond the sheet's outer plane of atoms, in line with a site of W along the normal, with 3 S at 2.65 Å and 1 W at 3.38 Å.", "Bader_charges_e": ["Sn +1.25"], "one_electron_levels_in_the_gap_eV": {"HSE06": ["1.65 (×2): empty, 44% on Sn, 31% on S, 24% on W", "2.03: empty, 43% on W, 30% on S, 27% on Sn"], "r²SCAN+rVV10 with spin–orbit coupling": ["0.93 (×2): empty", "1.18 (×2): empty", "1.42 (×2): empty", "1.63 (×2): empty"]}, "charge_correction_eV": 3.6, "nearest_atoms": ["Sn 0.00 0.00 3.46", "S -1.64 -0.95 1.62", "S 0.00 1.90 1.62", "S 1.64 -0.95 1.62", "W 0.00 0.00 0.08"]}, {"charge": 1, "method": "HSE06", "net_spin_μB": 1, "structure": "One Sn lies 2.21 Å beyond the sheet's outer plane of atoms, bridging two atoms, with 2 S at 2.71 Å.", "largest_moments_μB": ["Sn 0.76"], "Bader_charges_e": ["Sn +0.78"], "one_electron_levels_in_the_gap_eV": {"HSE06": ["0.56: up, filled, 69% on Sn, 20% on S, 12% on W", "2.01: up, empty, 35% on W, 33% on S, 32% on Sn", "2.15: up, empty, 48% on Sn, 29% on S, 23% on W", "2.07: down, empty, 35% on Sn, 34% on S, 31% on W", "2.19: down, empty, 35% on W, 33% on S, 33% on Sn", "2.32: down, empty, 45% on W, 29% on S, 26% on Sn"], "r²SCAN+rVV10 with spin–orbit coupling": ["0.35: filled", "1.30: empty", "1.42: empty", "1.53: empty", "1.60: empty", "1.69: empty"]}, "charge_correction_eV": 0.96, "nearest_atoms": ["Sn 0.00 0.00 3.78", "S 0.86 -1.32 1.58", "S -0.71 1.42 1.58", "S -2.33 -1.34 1.57", "S 2.45 1.42 1.57"]}, {"charge": 0, "method": "HSE06", "net_spin_μB": 2, "structure": "One Sn lies 2.60 Å beyond the sheet's outer plane of atoms, in line with a site of S along the normal, with 1 S at 2.61 Å.", "largest_moments_μB": ["Sn 1.47", "S 0.09", "W 0.07", "W 0.07", "W 0.07"], "Bader_charges_e": ["Sn +0.24"], "one_electron_levels_in_the_gap_eV": {"HSE06": ["1.37 (×2): up, filled, 71% on Sn, 18% on S, 11% on W"], "r²SCAN+rVV10 with spin–orbit coupling": ["0.87: filled", "1.09: filled"]}, "nearest_atoms": ["Sn 0.00 0.00 4.15", "S -0.01 0.01 1.55", "S 1.57 -2.73 1.56", "S 3.15 0.01 1.56", "S -1.58 -2.73 1.56", "S 1.57 2.74 1.56", "S -3.16 0.01 1.56", "S -1.59 2.74 1.56"]}], "lowest_neutral_shapes_of_the_search": [{"method": "r²SCAN+rVV10, roughly, in the small cell", "above_the_lowest_eV": 0.0, "net_spin_μB": 2, "structure": "One Sn lies 2.56 Å beyond the sheet's outer plane of atoms, in line with a site of S along the normal, with 1 S at 2.57 Å."}, {"method": "r²SCAN+rVV10, roughly, in the small cell", "above_the_lowest_eV": 0.39, "net_spin_μB": 0, "structure": "One Sn lies 2.14 Å beyond the sheet's outer plane of atoms, bridging two atoms, with 2 S at 2.62 and 2.64 Å."}], "run_times": ["r²SCAN+rVV10 single point in our DFT code (48 atoms): 13 s on 4 vCPUs (AMD EPYC).", "r²SCAN+rVV10 rough relaxations of the search, up to eight in turn, in our DFT code, 17 runs (49 atoms): 55 to 2,289 s each on 4 vCPUs (AMD EPYC, Intel Xeon).", "relaxations with a learned potential, and not DFT (49 atoms): 3 s on one shared H100.", "relaxations with the learned potential PET-MAD, and not DFT (49 atoms): 114 s on 16 vCPUs (AMD EPYC).", "r²SCAN+rVV10 single point in our DFT code, 5 runs (108 to 109 atoms): 21 to 72 s each on 16 vCPUs (AMD EPYC).", "r²SCAN+rVV10 relaxation in our DFT code, 8 runs (109 atoms): 50 to 233 s each on 16 vCPUs (AMD EPYC, Intel Xeon).", "HSE06 single point in our DFT code (108 atoms): 15 s on one H200.", "HSE06 relaxation in our DFT code, 7 runs (109 atoms): 13 to 30 s each on one H200.", "HSE06 search for a lower electronic state in our DFT code, 3 runs (109 atoms): 26 to 34 s each on one H200.", "r²SCAN+rVV10 search for a lower electronic state in our DFT code, 3 runs (109 atoms): 115 to 250 s each on 16 vCPUs (AMD EPYC).", "screened hybrid single point in our DFT code (108 atoms): 20 s on one H200.", "screened hybrid single point with a search for a lower electronic state in our DFT code, 3 runs (109 atoms): 30 to 62 s each on one H200.", "rev-vdW-DF2 single point in our DFT code (108 atoms): 19 s on 16 vCPUs (AMD EPYC).", "rev-vdW-DF2 relaxation with a search for a lower electronic state in our DFT code, 3 runs (109 atoms): 51 to 134 s each on 16 vCPUs (AMD EPYC).", "r²SCAN+rVV10 spin–orbit single point in our DFT code (108 atoms): 9 s on one H200.", "r²SCAN+rVV10 spin–orbit single point with a search for a lower electronic state in our DFT code (109 atoms): 17 s on one H100.", "r²SCAN+rVV10 spin–orbit single point with a search for a lower electronic state in our DFT code, 2 runs (109 atoms): 22 to 29 s each on one H200."]}